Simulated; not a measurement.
{"formula": "Li4InRh3O8", "space_group": "R-3m", "property": "Bader charges", "method": {"name": "r²SCAN, with Bader's analysis of the density", "program": "our DFT code", "known_error": "In our tests on over 100 crystals, our DFT code's and VASP's mean charges of an element differed by 0.01 e in the median, and by about 0.3 e at most, in perchlorates, where our DFT code's match a calculation with all the electrons."}, "notes": ["Sites are numbered by element in the order of the structure's list, and are given only where an element's atoms differ by 0.05 e or more.", "A Bader charge is not an oxidation state: in a salt it's usually smaller, and in an alloy it also counts how the atoms share the space.", "Our own script averages the atoms' charges, and gives any maximum of the density on a bond between two like atoms of a non-metal or metalloid to those atoms.", "The remaining notes are on the crystal's structure and ground state.", "The gap of an oxide of Zn, Cd, In or tetravalent Sn in r²SCAN is often half the real one."], "structure": {"cell": {"a": 6.12, "c": 14.411}, "sites": [["Li", "3a", 0, 0, 0], ["Li", "9e", 0.5, 0, 0], ["In", "3b", 0, 0, 0.5], ["Rh", "9d", 0.5, 0, 0.5], ["O", "6c", 0, 0, 0.2411], ["O", "18h", 0.1606, 0.8394, 0.0875]], "relaxed_in": "r²SCAN", "starting_structure": "a calculated one from the Alexandria database"}, "values": {"mean_charges_e": {"Li": 0.91, "In": 1.89, "Rh": 1.28, "O": -1.17}, "charges_of_unlike_sites_e": {"O1": -1.1, "O2": -1.2}, "mean_basin_volumes_Å3": {"Li": 3.1, "In": 10.9, "Rh": 11.8, "O": 12.1}}, "ground_state": {"method": "r²SCAN", "program": "our DFT code", "energy_above_hull_meV_per_atom": 15, "magnetic_order": "none"}, "run_times": {"this_property": ["Our DFT code, r²SCAN single point with Bader charges (16 atoms, 7×7×7 k-mesh): 24 s on 4 vCPUs (Intel Xeon)."]}}